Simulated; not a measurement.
{"material": "amorphous SiO₂/largely crystalline HfO₂ with an oxide layer of B, at 10.9×10¹⁴ cations/cm²", "family": "thinner and thicker dipole layers between amorphous silica and largely crystalline hafnia", "design": {"dopant": "B", "codopant": null, "share": 50, "cations": 12}, "added_cations_1e14_per_cm2": {"B": 10.88}, "method": "Learned potentials made this structure. NEP89 quenched the two films, and PET-MAD relaxed them, and then, with every mass set to 25 u, melted the middle of the stack at 5000 K, held it at 3200 K for 4.5 ps, cooled it to 1400 K in 9 ps and then to 100 K, and relaxed it. r²SCAN at 500 eV (PAW, Γ point, dipole correction) then relaxed it for up to 12 steps, towards 0.12 eV/Å. Atoms tagged 0 stayed where the potentials put them, and those tagged 2 moved as one body. The undoped stacks' and crystalline oxides' values were calculated beforehand in the DFT code, with the same PAW files. A threshold shift is the vacuum step of a blank, which is the same stack with a layer of HfO₂, less this stack's. The blank's layer has as many cations as this one. What HSE06 adds to the blank is taken from a blank with eight. No cell was tested for whether bonds still join the silica to the hafnia.", "check_against_measurements": "At this dose the method failed its check. With La, Al and Y, mean shifts from the blank were 0.37 V off, where predicting no shift gives 0.29, though the three came out in the measured order. From the stack with no layer, which wasn't the check's zero, they were 0.20 V off. The measured values were interpolated or scaled from other doses, and the other elements and quantities are unchecked at this one. No measured shift was compared for B.", "limits": "There is no silicon channel, gate metal or fixed charge, and the layer was put at the interface by hand. The potentials have no explicit long-range electrostatics. PET-MAD's energies favour large dipoles more than r²SCAN's do, so it probably exaggerates differences between layers. The slab's free faces can set its gap. The melt's height is fixed by an assumed volume for each oxide, which the added thickness mostly repeats.", "note": "This is one small glass. Its step scatters from glass to glass by 0.6 to 1.2 V, depending on the layer, so only the mean of many is a prediction. A state's shares are as the DFT code divides it among the atoms, and another division would give other shares.", "zero_of_the_shifts": "The blank only adds HfO₂ to HfO₂, which should shift nothing, yet its vacuum step lies 0.41 ± 0.05 V from that of the stack with no layer, for an unknown cause. So the zero of these shifts is unsure by about that much, and those from the blank were mostly more negative than the measured ones. This layer's mean shift is negative from the blank and positive from the stack with no layer, so the calculation doesn't show which way it moves a threshold.", "threshold_shift_of_all_cells_V": {"mean": -0.184, "standard_error": 0.105, "cells": 127, "mean_from_the_stack_with_no_layer": 0.22}, "r2SCAN": {"vacuum_step_hafnia_less_silica_eV": -2.409, "slab_gap_eV": 3.721, "highest_filled_state_shares": {"O": 0.94, "Si": 0.01, "Hf": 0.03, "B": 0.03}, "lowest_empty_state_shares": {"O": 0.4, "Si": 0.0, "Hf": 0.59, "B": 0.01}, "threshold_shift_V": 0.599, "largest_force_left_eV_per_angstrom": 0.327, "dopants": {"B": {"effective_coordination_number": 2.93, "oxygen_bond_angstrom": 1.367, "share_of_its_oxygens_on_Si": 0.32, "share_of_its_oxygens_on_Hf": 0.55}}, "Si_O_Si_bridges": 41, "oxygens_on_one_Si": 14, "O_O_bonds": 0}, "structure_from_the_learned_potentials": {"cell_angstrom": [10.5, 10.5, 30.0], "elements": "O Si Si Si O O O Si O O O Si Si O Si O Si Si Si O Si O O Si O O O Si Si O O O O O Si O O Si O O Si O O O O Si O O Si O O O O Si O Si O O O Si Si O O Si O O O O O O O O Hf O O Hf O O O O Hf O O Hf Hf O Hf O O O Hf O Hf O O O O O Hf O Hf O O O Hf O O Hf O O Hf Hf O O Hf O O O O Hf Hf O O O O Hf O Hf O O Hf O O O Hf O O O Hf O Hf O O Hf O O O B O B O B O B B O O O O O O B B B B O B O B O O O O B", "tags": "111000111110010001101110010110011100010110000011001010110000011100100001212122111212211222111112212121112212111121222211221111222212112222221121111111111111111111111111111111", "positions_angstrom": [[3.44, 2.357, 11.985], [3.37, 3.889, 11.511], [6.416, 7.304, 9.372], [1.159, 3.825, 6.168], [6.919, 7.622, 6.183], [6.469, 1.469, 6.405], [10.16, 4.096, 10.041], [0.227, 4.13, 11.536], [7.799, 9.675, 10.991], [8.148, 7.594, 12.085], [3.521, 7.159, 13.758], [8.874, 3.632, 6.493], [10.361, 4.846, 8.668], [0.999, 1.014, 15.855], [3.841, 4.795, 5.971], [1.033, 4.197, 7.754], [7.846, 0.888, 7.082], [7.271, 0.541, 10.219], [4.61, 9.723, 10.169], [4.77, 3.497, 5.572], [7.16, 6.286, 12.057], [10.058, 0.833, 10.494], [1.768, 7.631, 15.718], [8.081, 8.376, 7.067], [1.217, 0.791, 8.404], [10.004, 5.369, 12.27], [1.856, 8.238, 7.585], [5.369, 9.895, 16.065], [0.565, 10.428, 9.638], [8.982, 2.022, 6.786], [10.392, 9.069, 9.037], [5.874, 6.81, 12.912], [5.411, 8.317, 10.118], [7.449, 4.854, 12.784], [2.26, 1.358, 7.302], [3.602, 4.779, 7.57], [3.718, 9.927, 8.795], [9.322, 1.485, 11.801], [2.317, 4.683, 5.379], [7.841, 1.761, 11.129], [2.017, 7.507, 14.13], [7.567, 8.204, 8.626], [1.594, 2.268, 6.153], [10.159, 4.002, 5.541], [4.715, 6.122, 5.65], [6.066, 3.047, 6.456], [4.174, 4.889, 12.474], [5.654, 0.464, 10.196], [0.318, 7.854, 8.061], [0.245, 6.421, 8.834], [1.584, 9.888, 10.752], [8.157, 9.908, 6.526], [1.681, 8.744, 13.146], [4.162, 3.597, 8.513], [9.181, 0.646, 13.167], [4.594, 6.03, 13.513], [7.372, 3.883, 5.931], [3.384, 2.216, 8.114], [7.768, 0.681, 8.668], [3.17, 9.232, 7.418], [5.41, 7.195, 6.66], [4.033, 3.991, 10.048], [6.864, 6.16, 10.45], [2.351, 9.854, 12.16], [5.585, 6.609, 8.175], [2.811, 0.039, 6.525], [3.865, 9.636, 11.609], [9.612, 7.793, 6.94], [8.996, 4.578, 7.816], [4.389, 8.449, 6.728], [5.712, 3.369, 8.027], [4.856, 5.384, 14.981], [4.335, 0.03, 24.192], [3.966, 0.097, 15.767], [5.808, 0.031, 22.808], [2.009, 0.277, 19.499], [3.043, 8.788, 24.565], [8.328, 7.029, 22.613], [5.629, 4.917, 17.162], [6.927, 5.095, 20.982], [2.9, 1.664, 16.092], [8.331, 3.53, 22.614], [9.329, 2.44, 19.27], [4.336, 3.531, 24.195], [6.92, 5.283, 23.099], [4.889, 7.428, 19.023], [9.238, 3.568, 17.626], [5.803, 7.032, 22.805], [0.236, 1.78, 24.616], [0.236, 8.782, 24.618], [9.29, 9.0, 17.723], [1.612, 5.621, 20.98], [8.252, 3.624, 20.509], [2.637, 1.708, 20.815], [1.466, 3.779, 19.583], [3.082, 0.032, 22.607], [5.483, 8.779, 24.62], [7.368, 1.868, 20.951], [9.588, 3.53, 24.196], [2.522, 1.463, 18.108], [1.669, 5.285, 23.093], [4.804, 3.633, 18.931], [8.962, 8.701, 20.562], [0.605, 9.93, 17.673], [1.673, 1.783, 23.092], [0.552, 7.034, 22.802], [5.544, 8.667, 15.011], [6.923, 1.781, 23.1], [1.457, 8.359, 20.88], [9.501, 10.194, 16.032], [3.145, 7.148, 20.228], [6.059, 5.694, 19.292], [5.808, 3.532, 22.808], [7.695, 4.417, 18.651], [1.672, 8.783, 23.091], [0.557, 0.032, 22.802], [0.234, 5.282, 24.618], [5.481, 5.282, 24.621], [3.489, 9.197, 19.301], [3.302, 3.52, 20.351], [9.585, 7.031, 24.195], [8.334, 0.025, 22.615], [4.272, 5.455, 20.503], [6.663, 0.327, 15.814], [7.533, 7.207, 19.362], [8.738, 0.388, 20.392], [3.08, 3.533, 22.611], [9.59, 0.029, 24.194], [8.294, 5.283, 24.569], [8.296, 1.783, 24.57], [0.92, 6.594, 17.196], [3.04, 5.287, 24.564], [0.195, 4.786, 17.108], [6.678, 8.84, 20.98], [6.921, 8.781, 23.098], [3.076, 7.04, 22.609], [0.555, 3.533, 22.803], [3.044, 1.784, 24.564], [4.332, 7.033, 24.193], [5.484, 1.781, 24.621], [10.282, 7.235, 20.71], [2.324, 6.514, 18.582], [8.294, 8.78, 24.571], [8.205, 1.144, 14.856], [10.371, 7.497, 18.722], [9.331, 6.392, 14.24], [5.297, 9.315, 17.607], [10.338, 6.019, 13.405], [2.247, 0.666, 13.08], [7.601, 8.208, 20.282], [9.97, 5.049, 20.347], [2.849, 1.891, 13.145], [4.316, 3.01, 16.642], [6.736, 8.563, 14.354], [4.865, 3.76, 17.555], [7.018, 9.333, 13.239], [7.108, 4.699, 15.234], [9.504, 7.375, 16.403], [10.214, 2.779, 12.229], [1.14, 6.219, 13.673], [0.159, 0.385, 20.187], [4.598, 8.723, 18.592], [0.816, 4.734, 20.238], [0.276, 0.108, 16.466], [8.882, 7.231, 15.192], [2.866, 2.58, 14.294], [7.678, 8.897, 12.098], [7.718, 7.906, 15.055], [5.888, 5.002, 15.742], [8.878, 2.396, 16.205], [7.457, 2.767, 13.929], [8.117, 10.227, 18.659], [1.816, 4.33, 11.481], [7.341, 4.094, 13.935]]}, "structure_after_r2SCAN": {"cell_angstrom": [10.5, 10.5, 30.0], "elements": "O Si Si Si O O O Si O O O Si Si O Si O Si Si Si O Si O O Si O O O Si Si O O O O O Si O O Si O O Si O O O O Si O O Si O O O O Si O Si O O O Si Si O O Si O O O O O O O O Hf O O Hf O O O O Hf O O Hf Hf O Hf O O O Hf O Hf O O O O O Hf O Hf O O O Hf O O Hf O O Hf Hf O O Hf O O O O Hf Hf O O O O Hf O Hf O O Hf O O O Hf O O O Hf O Hf O O Hf O O O B O B O B O B B O O O O O O B B B B O B O B O O O O B", "tags": "111000111110010001101110010110011100010110000011001010110000011100100001212122111212211222111112212121112212111121222211221111222212112222221121111111111111111111111111111111", "positions_angstrom": [[3.518, 2.338, 11.901], [3.498, 3.903, 11.514], [6.403, 7.333, 9.349], [1.159, 3.825, 6.168], [6.919, 7.622, 6.183], [6.469, 1.469, 6.405], [10.24, 4.239, 10.122], [0.358, 4.231, 11.599], [7.859, 9.736, 10.957], [8.276, 7.639, 11.991], [3.472, 7.139, 13.266], [8.874, 3.632, 6.493], [10.361, 4.846, 8.668], [1.22, 1.467, 15.957], [3.841, 4.795, 5.971], [1.033, 4.197, 7.754], [7.846, 0.888, 7.082], [7.289, 0.59, 10.212], [4.625, 9.756, 10.154], [4.77, 3.497, 5.572], [7.262, 6.362, 11.97], [10.057, 0.934, 10.404], [2.399, 8.082, 15.575], [8.081, 8.376, 7.067], [1.217, 0.791, 8.404], [10.288, 5.474, 12.454], [1.856, 8.238, 7.585], [5.595, 10.27, 15.88], [0.535, 10.454, 9.603], [8.982, 2.022, 6.786], [10.392, 9.069, 9.037], [6.0, 6.87, 12.867], [5.418, 8.346, 10.122], [7.632, 4.928, 12.615], [2.26, 1.358, 7.302], [3.602, 4.779, 7.57], [3.718, 9.927, 8.795], [9.368, 1.595, 11.714], [2.317, 4.683, 5.379], [7.861, 1.837, 11.093], [2.179, 7.694, 14.027], [7.567, 8.204, 8.626], [1.594, 2.268, 6.153], [10.159, 4.002, 5.541], [4.715, 6.122, 5.65], [6.066, 3.047, 6.456], [4.423, 4.803, 12.486], [5.673, 0.492, 10.204], [0.318, 7.854, 8.061], [0.245, 6.421, 8.834], [1.571, 9.999, 10.726], [8.157, 9.908, 6.526], [1.641, 8.82, 13.024], [4.162, 3.597, 8.513], [9.307, 0.711, 13.059], [4.675, 6.113, 13.375], [7.372, 3.883, 5.931], [3.384, 2.216, 8.114], [7.768, 0.681, 8.668], [3.17, 9.232, 7.418], [5.41, 7.195, 6.66], [4.076, 4.044, 10.031], [6.893, 6.201, 10.401], [2.352, 9.963, 12.109], [5.585, 6.609, 8.175], [2.811, 0.039, 6.525], [3.862, 9.706, 11.588], [9.612, 7.793, 6.94], [8.996, 4.578, 7.816], [4.389, 8.449, 6.728], [5.712, 3.369, 8.027], [4.842, 5.753, 14.964], [4.949, 0.6, 23.893], [4.196, 0.461, 15.548], [6.422, 0.602, 22.508], [2.379, 0.666, 19.449], [3.657, 9.358, 24.265], [8.942, 7.6, 22.314], [5.86, 5.251, 17.054], [7.484, 5.736, 20.654], [3.158, 2.007, 16.002], [8.945, 4.101, 22.315], [9.72, 2.944, 18.948], [4.95, 4.101, 23.896], [7.534, 5.854, 22.8], [5.405, 7.957, 18.766], [9.681, 4.017, 17.281], [6.417, 7.602, 22.506], [0.85, 2.35, 24.316], [0.85, 9.352, 24.318], [9.582, 9.252, 17.634], [2.101, 6.212, 20.681], [8.759, 4.205, 20.196], [2.914, 2.245, 20.69], [2.019, 4.328, 19.313], [3.696, 0.602, 22.307], [6.097, 9.35, 24.321], [7.852, 2.468, 20.69], [10.201, 4.101, 23.896], [2.952, 1.786, 18.044], [2.283, 5.855, 22.794], [5.288, 3.695, 18.756], [9.492, 9.218, 20.102], [0.906, 10.21, 17.629], [2.287, 2.353, 22.793], [1.166, 7.604, 22.503], [5.708, 8.899, 15.005], [7.537, 2.351, 22.801], [1.926, 8.95, 20.556], [9.805, 10.529, 15.975], [3.629, 7.615, 19.886], [6.58, 6.254, 18.944], [6.421, 4.102, 22.509], [8.199, 5.01, 18.312], [2.286, 9.354, 22.791], [1.17, 0.603, 22.502], [0.848, 5.852, 24.318], [6.095, 5.852, 24.322], [3.994, 9.673, 19.246], [3.816, 3.921, 20.085], [10.199, 7.602, 23.896], [8.948, 0.595, 22.315], [4.774, 5.872, 20.049], [6.907, 0.626, 15.554], [7.997, 7.881, 18.859], [9.126, 0.964, 20.042], [3.694, 4.104, 22.312], [10.204, 0.599, 23.895], [8.908, 5.854, 24.269], [8.91, 2.354, 24.27], [1.389, 6.968, 16.896], [3.654, 5.857, 24.265], [0.73, 5.123, 16.845], [7.244, 9.385, 20.681], [7.535, 9.352, 22.799], [3.69, 7.611, 22.31], [1.169, 4.104, 22.503], [3.658, 2.354, 24.264], [4.946, 7.603, 23.894], [6.098, 2.351, 24.322], [10.798, 7.737, 20.474], [2.824, 7.018, 18.252], [8.908, 9.351, 24.272], [8.516, 1.398, 14.755], [10.82, 7.722, 18.502], [9.241, 6.471, 14.269], [5.64, 9.957, 17.481], [10.398, 6.126, 13.619], [2.276, 0.742, 13.09], [8.111, 8.802, 19.879], [10.494, 5.503, 20.15], [2.903, 1.958, 13.078], [4.617, 3.358, 16.458], [6.921, 8.733, 14.397], [5.22, 4.011, 17.426], [7.197, 9.351, 13.214], [7.043, 4.821, 14.994], [9.95, 7.742, 16.176], [10.277, 2.864, 12.206], [1.09, 6.463, 14.195], [0.534, 0.993, 20.009], [5.058, 9.274, 18.458], [1.344, 5.249, 19.983], [0.545, 0.457, 16.476], [9.063, 7.466, 15.174], [2.917, 2.765, 14.157], [7.802, 8.94, 12.047], [7.892, 8.156, 15.204], [5.922, 5.258, 15.59], [9.208, 2.848, 15.904], [7.591, 2.879, 13.782], [8.492, 10.728, 18.364], [1.955, 4.396, 11.567], [7.415, 4.194, 13.761]]}, "run_times": ["melt and quench of 2 cells with the learned potential PET-MAD, 64 runs (174 atoms): 2,327 to 4,877 s each on 4 vCPUs (AMD EPYC, Intel Xeon).", "r²SCAN relaxation, 128 runs (174 atoms): 106 to 581 s each on 16 vCPUs (AMD EPYC, Intel Xeon).", "HSE06 single point, 4 runs (174 atoms): 406 to 969 s each on 16 vCPUs (AMD EPYC, Intel Xeon)."]}